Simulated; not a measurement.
{"formula": "RbTlBeBr4", "space_group": "P2_1/m", "property": "Bader charges", "method": {"name": "r²SCAN+rVV10, with Bader's analysis of the density", "program": "our DFT code", "known_error": "In our tests on over 100 crystals, our DFT code's and VASP's mean charges of an element differed by 0.01 e in the median, and by about 0.3 e at most, in perchlorates, where our DFT code's match a calculation with all the electrons."}, "notes": ["A Bader charge is not an oxidation state: in a salt it's usually smaller, and in an alloy it also counts how the atoms share the space.", "Our own script averages the atoms' charges, and gives any maximum of the density on a bond between two like atoms of a non-metal or metalloid to those atoms.", "The values leave out spin–orbit coupling.", "The remaining notes are on the crystal's structure and ground state.", "Without spin–orbit coupling, the gap in r²SCAN+rVV10 of a halide of Tl or Pb is typically about 10% too narrow.", "With spin–orbit coupling a gap in r²SCAN+rVV10 is usually too narrow, so it needn't be nearer the real one than the gap without."], "structure": {"cell": {"a": 6.867, "b": 7.113, "c": 9.366, "beta": 109.07}, "sites": [["Rb", "2e", 0.2026, 0.25, 0.0316], ["Tl", "2e", 0.3102, 0.25, 0.589], ["Be", "2e", 0.8202, 0.25, 0.2295], ["Br", "2e", 0.598, 0.25, 0.3511], ["Br", "2e", 0.6707, 0.25, 0.9802], ["Br", "4f", 0.0215, 0.0042, 0.293]], "relaxed_in": "r²SCAN+rVV10", "starting_structure": "a calculated one from the Alexandria database"}, "values": {"mean_charges_e": {"Rb": 0.84, "Tl": 0.73, "Be": 1.68, "Br": -0.81}, "mean_basin_volumes_Å3": {"Rb": 26.9, "Tl": 33.5, "Be": 2.1, "Br": 38.4}}, "ground_state": {"method": "r²SCAN+rVV10", "program": "our DFT code", "energy_above_hull_meV_per_atom": 7, "magnetic_order": "none"}, "run_times": {"this_property": ["Our DFT code, r²SCAN+rVV10 single point with Bader charges (14 atoms, 96 k-points): 12 s on 16 vCPUs (AMD EPYC)."]}}